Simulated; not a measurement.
{"formula": "CdZn4O5", "space_group": "I-4m2", "property": "surface energy and band edges", "of": {"face": "(1 1 10)", "termination": "CdZn4O5, with CdZn4O5 at 1.65 Å beneath it as cut"}, "method": {"name": "r²SCAN on a slab, with HSE06 for the band edges that are marked so", "program": "dft", "known_error": "In our tests on ten faces, ionisation energies were on average 0.4 eV off in HSE06 and 0.8 in r²SCAN, and up to 1.1 and 1.7 too low (MgO), and seven faces' affinities 0.3 and 0.4 eV off on average, and up to 0.9 and 1.2; the surface energy is untested."}, "notes": ["The cut breaks 10.5 Zn–O (1.97 to 1.98 Å) and 2.6 Cd–O (2.18 Å) bonds per nm², for the two new faces together.", "The slab is bare and stoichiometric. A learned potential (PET-OMat) chose its cut and starting positions, from which r²SCAN relaxed it, with its middle held. A reconstruction may have been missed.", "The remaining notes are on the crystal's structure and ground state.", "The gap of an oxide of Zn, Cd, In or tetravalent Sn in r²SCAN is often half the real one."], "values": {"surface_energy_J_per_m2": 1.07, "ionisation_energy_eV": 5.95, "electron_affinity_eV": 5.23, "ionisation_energy_hse06_eV": 6.73, "electron_affinity_hse06_eV": 4.84, "gap_at_face_eV": 0.72, "tensile_surface_stress_averaged_over_directions_N_per_m": -0.8, "outer_atoms_move_out_from_slab_middle_A": {"O": {"least": -0.04, "greatest": 0.07}, "Zn": -0.28, "Cd": -0.03}}, "structure": {"cell": {"a": 3.276, "c": 23.46}, "sites": [["Cd", "2a", 0, 0, 0], ["Zn", "4e", 0, 0, 0.2028], ["Zn", "4e", 0, 0, 0.3914], ["O", "2c", 0, 0.5, 0.25], ["O", "4f", 0, 0.5, 0.0615], ["O", "4f", 0, 0.5, 0.6557]], "relaxed_in": "r²SCAN", "starting_structure": "a calculated one, made by putting other elements into a structure from the Materials Project or the Crystallography Open Database and relaxing it with the learned potential PET-OMat", "slab": {"atoms": 110, "thickness_A": 18.1, "surface_cell": {"a": 4.63, "b": 16.48, "gamma": 90.0}}}, "ground_state": {"method": "r²SCAN", "program": "dft", "energy_above_hull_meV_per_atom": 38, "magnetic_order": "none"}, "run_times": {"this_property": ["The learned potential PET-OMat, first guess at the structure, which DFT may not use (10 atoms): 8 s on 4 vCPUs (AMD EPYC).", "The learned potential PET-OMat, screening and relaxations of candidate slabs, 4 runs (at most 128 atoms): from 80 s (1 face) to 5.9 min (14 faces) on 16 vCPUs (Intel Xeon), summing to 11 min.", "r²SCAN relaxation in a fixed cell, 4 runs (cell with vacuum): from 42 s (70 atoms, 7 k-points, 4 steps) to 2.8 min (110 atoms, 10 k-points, 5 steps) on 16 vCPUs (AMD EPYC), summing to 6.6 min.", "r²SCAN single point, 17 runs: from 15 s (10 atoms, 378 k-points) to 3.9 min (60 atoms, 85 k-points, cell with vacuum) on 16 vCPUs (AMD EPYC), summing to 28 min.", "r²SCAN single point, 3 runs (10 atoms): from 25 s (294 k-points) to 45 s (324 k-points) on 4 vCPUs (AMD EPYC), summing to 1.8 min.", "r²SCAN single point with band energies, 2 runs (110 atoms, cell with vacuum): 4.3 min (14 k-points, bands at 18 k-points) and 4.4 min (18 k-points, bands at 16 k-points) on 16 vCPUs (AMD EPYC).", "r²SCAN single point with band energies, 2 runs (10 atoms, bands at 1 k-point): 11 s (144 k-points) and 11 s (243 k-points) on 4 vCPUs (AMD EPYC).", "HSE06 single point (10 atoms, 144 k-points): 14 s on 16 vCPUs (AMD EPYC).", "HSE06 single point, 2 runs (70 atoms, cell with vacuum): 70 min (5 k-points) and 1.8 h (4 k-points) on 16 vCPUs (AMD EPYC).", "Together these used 62 vCPU-hours.", "These runs were for 6 cuts of its faces together."]}}